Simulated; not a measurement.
{"formula": "K2LaAcO4", "space_group": "P2/m", "property": "Bader charges", "method": {"name": "r²SCAN, with Bader's analysis of the density", "program": "our DFT code", "known_error": "In our tests on over 100 crystals, our DFT code's and VASP's mean charges of an element differed by 0.01 e in the median, and by about 0.3 e at most, in perchlorates, where our DFT code's match a calculation with all the electrons."}, "notes": ["A Bader charge is not an oxidation state: in a salt it's usually smaller, and in an alloy it also counts how the atoms share the space.", "Our own script averages the atoms' charges, and gives any maximum of the density on a bond between two like atoms of a non-metal or metalloid to those atoms.", "The values leave out spin–orbit coupling.", "The remaining notes are on the crystal's structure and ground state.", "The gap in r²SCAN is typically 20 to 30% too narrow, by our tests.", "With spin–orbit coupling a gap in r²SCAN is usually too narrow, so it needn't be nearer the real one than the gap without."], "values": {"mean_charges_e": {"K": 0.81, "La": 2.05, "Ac": 2.16, "O": -1.46}, "mean_basin_volumes_Å3": {"K": 20.4, "La": 19.7, "Ac": 22.6, "O": 18.0}}, "structure": {"cell": {"a": 6.56, "b": 3.785, "c": 6.614, "beta": 109.29}, "sites": [["K", "1a", 0, 0, 0], ["K", "1e", 0.5, 0.5, 0], ["La", "1f", 0, 0.5, 0.5], ["Ac", "1g", 0.5, 0, 0.5], ["O", "2m", 0.2252, 0, 0.6943], ["O", "2n", 0.2606, 0.5, 0.3035]], "relaxed_in": "r²SCAN", "starting_structure": "a calculated one from the Alexandria database"}, "ground_state": {"method": "r²SCAN", "program": "our DFT code", "energy_above_hull_meV_per_atom": 5, "magnetic_order": "none"}, "run_times": {"this_property": ["Our DFT code, r²SCAN single point with Bader charges (8 atoms, 250 k-points): 22 s on 4 vCPUs (Intel Xeon)."]}}